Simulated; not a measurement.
{"formula": "Na3TeF", "space_group": "Pm-3m", "property": "refractive index and optical absorption", "method": {"name": "r²SCAN by independent particles, moved to HSE06's gap, without excitons, local fields, phonons or spin–orbit coupling", "program": "dft", "known_error": "In our tests on 54 crystals with direct gaps over 1.2 eV, it missed the refractive index measured below the gap by 3% on average, while Abbe numbers were about a quarter too high, and absorption near the edge was often only half the measured."}, "notes": ["The onsets share the error of HSE06's gap. In our tests on 150 semiconductors to which it gave 1 to 4 eV, HSE06 missed the measured gap by 0.3 eV on average, and was up to about 1 eV too narrow in ionic ones.", "The remaining notes are on the crystal's structure and ground state.", "The gap in r²SCAN is typically 20 to 30% too narrow, by our tests."], "caution": "Some of these results are doubtful; see the notes after them.", "structure": {"cell": {"a": 4.668}, "sites": [["Na", "3c", 0, 0.5, 0.5], ["Te", "1a", 0, 0, 0], ["F", "1b", 0.5, 0.5, 0.5]], "relaxed_in": "r²SCAN", "starting_structure": "a calculated one from the Alexandria database"}, "values": {"refractive_index_at_long_wavelengths": 1.98, "electronic_permittivity": 3.93, "refractive_index_at_589_nm": 2.08, "abbe_number": 14, "onset_of_direct_absorption_at_1_per_μm_eV": 3.51, "onset_above_band_gap_eV": 0.31, "onset_of_direct_absorption_at_10_per_μm_eV": 4.13, "direct_absorption_at_589_nm_per_μm": 0, "efficiency_of_an_ideal_solar_cell_0.5_μm_thick_by_direct_absorption_percent": 1.1}, "ground_state": {"method": "r²SCAN", "program": "dft", "energy_above_hull_meV_per_atom": 0, "magnetic_order": "none"}, "notes_on_the_results": {"notes": ["Every transition is moved up by 0.21 eV, which makes the least direct gap 3.49 eV, as in HSE06. The band gap in HSE06 is 3.19 eV, and without phonons nothing is absorbed between the two.", "The transition across r²SCAN's least direct gap, at Γ, is allowed: its Kane energy 2|p|²/m is 9.23 eV, as a mean over polarisations. That is summed over the 3 transitions within about 0.03 eV of the lowest.", "Up to 10 eV, the mean ε₂, smoothed by 0.1 eV, has peaks of 9.5 at 6.0 eV and 6.7 at 6.7 eV.", "Sunlight (AM1.5G) offers 1.1 mA/cm² above the band gap of 3.19 eV, of which a film 500 nm thick on a mirror, with no reflection at its front, absorbs 0.4 by direct transitions. With only the radiative loss of a perfect absorber with that gap, a film's efficiency would be 1.1%. With so indirect a gap a real film also absorbs with a phonon's help, as silicon does, and could be far more efficient.", "Spin–orbit coupling, which is left out, narrows the least direct gap by 0.24 eV, and may move the onsets by as much."]}, "run_times": {"this_property": ["HSE06 single point with band energies (5 atoms, 54 k-points, bands at 2 k-points): 9 s on 16 vCPUs (Intel Xeon Platinum 8259CL).", "r²SCAN single point with independent-particle optics (5 atoms, 256 k-points, 46 bands, k·p interpolation between the k-points): 14 s on 4 vCPUs (Intel Xeon).", "r²SCAN single point with independent-particle optics (5 atoms, 256 k-points, 1 k-point for the optics, 10 empty bands): 6 s on 4 vCPUs (Intel Xeon).", "Together these used 3.7 vCPU-minutes."]}}